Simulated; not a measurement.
{"formula": "La4Ag2InAl", "space_group": "R-3m", "property": "electric field gradients and quadrupole couplings", "method": {"name": "r²SCAN", "program": "dft", "known_error": "In our tests on 74 crystals, none a known magnet or with a U, 83 quadrupole couplings lay typically 10% from the measured ones, but small ones can be far off, and in four salts with nearly degenerate d orbitals Fe's Mössbauer splittings were mostly 1.6 to 3 times too large."}, "notes": ["The gradients are for atoms at rest. Vzz is the tensor's principal value of largest size. A coupling is the size of eQVzz/h, for the isotope's tabulated quadrupole moment Q (Stone, IAEA, INDC(NDS)-0833, 2021). A site's number counts its element's sites in the structure's order.", "Spin–orbit coupling is left out, which can move the gradients at and beside In. In our tests it moved some heavy elements' by next to nothing, and Bi's in Bi₂Se₃ by over half.", "The gradients are those of the magnetic state, whose order, uneven filling of the orbitals or slight distortion can give a site a gradient or an asymmetry that the structure's symmetry forbids. Where it makes a site's atoms differ, the largest is given. An NQR line leaves out the hyperfine field of that order, which would split it."], "caution": "Some of these results are doubtful; see the notes after them.", "structure": {"cell": {"a": 5.476, "c": 26.84}, "sites": [["La", "6c", 0, 0, 0.1282], ["La", "6c", 0, 0, 0.3781], ["Ag", "6c", 0, 0, 0.2525], ["In", "3a", 0, 0, 0], ["Al", "3b", 0, 0, 0.5]], "relaxed_in": "r²SCAN", "starting_structure": "a calculated one from the Alexandria database"}, "values": {"sites": {"La1": {"Vzz_1e21_V_per_m2": -0.21, "asymmetry": 0.0, "isotope": "139La", "quadrupole_coupling_size_MHz": 1.04, "highest_NQR_line_MHz": 0.223}, "La2": {"Vzz_1e21_V_per_m2": -0.19, "asymmetry": 0.0, "isotope": "139La", "quadrupole_coupling_size_MHz": 0.967, "highest_NQR_line_MHz": 0.207}, "Ag": {"Vzz_1e21_V_per_m2": -0.18, "asymmetry": 0.0}, "In": {"Vzz_1e21_V_per_m2": 0.25, "asymmetry": 0.0, "isotope": "115In", "quadrupole_coupling_size_MHz": 4.65, "highest_NQR_line_MHz": 0.776}, "Al": {"Vzz_1e21_V_per_m2": -0.05, "asymmetry": 0.0, "Vzz_axis": "along c (towards a neighbouring La)", "isotope": "27Al", "quadrupole_coupling_size_MHz": 0.163, "highest_NQR_line_MHz": 0.049}}}, "ground_state": {"method": "r²SCAN", "program": "dft", "energy_above_hull_meV_per_atom": 38, "magnetic_order": "ferromagnetic", "kind_of_order_is_decided_in_this_method": false}, "notes_on_the_results": {"notes": ["By Löwdin's projections, Al's p orbital along the axis of Vzz holds 0.83 electrons, and the two across it 0.83 each on average. These counts move charge from anions to cations, so they compare only between sites with like neighbours, and to about 0.03 electron. In our tests an imbalance of under 0.2 electron followed the gradient poorly.", "At La1, La2, Ag and In, a coarser mesh of k-points may change the gradient by up to a quarter, or by 0.04 × 10²¹ V/m² where it is small.", "The remaining notes are on the crystal's structure and ground state.", "The magnetic order is undecided, since the lowest states are too close to rank with confidence. DFT often gives a metal weak moments that the real one lacks, so this one's may not be real."]}, "run_times": {"this_property": ["r²SCAN single point with electric field gradients, 2 runs (8 atoms, spin-polarised): 37 s (864 k-points) and 58 s (1,728 k-points) on 16 vCPUs (AMD EPYC).", "r²SCAN single point (8 atoms, 500 k-points, spin-polarised): 27 s on 16 vCPUs (AMD EPYC).", "Together these used 33 vCPU-minutes."]}}